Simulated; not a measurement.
{"formula": "ZnGaAlO4", "space_group": "Imma", "property": "point defect", "of": {"defect": "Eu on Zn's site"}, "method": {"name": "r²SCAN supercell at one k-point, searched from several starting structures in PBEsol, relaxed in VASP, given its energies by single points in our DFT code, corrected for its size, and set against HSE06's band edges", "program": "VASP 6.6.1 for the supercells' structures, with our DFT code for their energies, our DFT code for the band edges and the permittivity, and pydefect 0.10.1 for the correction", "known_error": "Levels of a 4f shell weren't checked against measurement, but in r²SCAN Eu's lay 1.1 and 2.9 eV nearer the valence band, in two crystals, than an empirical model of spectra puts them; formation energies were 0.5 eV off for Schottky and Frenkel pairs, nearly all in halides, and a like calculation of neutral oxygen vacancies was 0.8 eV off. All those tests but the oxygen vacancies' had VASP's energies for the supercells, and not our DFT code's. The cells weren't relaxed again in our DFT code, which would usually change the energies only slightly. A capture's relaxation and emission peak are more sensitive to that."}, "notes": ["Charges from +3 to −1 were calculated, in a supercell of 84 atoms whose images lie 10.0 Å apart. There, at one mean-value k-point, away from Γ, VASP relaxed 17 defect structures with PBEsol, and then, with r²SCAN, the best at each charge that the defect held. A relaxation stops, often at its first step in the second functional, once it is predicted to gain under 4 meV more in the first or 8 meV in the second, and that gain is counted. One that runs out of steps may have up to 50 meV left. The size correction (after Kumagai and Oba) uses a static permittivity of 9.4 to 9.7 by axis.", "Where Eu has a partly filled d or f shell, its levels are less sure, since r²SCAN misplaces such a shell. Spin–orbit coupling is left out, though it is strong in the f shell of Eu.", "Each charge's spin was set by Hund's rule. Only the nearest neighbours are listed, so longer bonds may be left out. HSE06 often makes so wide a gap too narrow, by a few tenths of an eV or, in the widest, by over 2 eV, so levels may lie further from one edge or both than is given, and one just inside the true gap may be missed. The edges' error also passes into the formation energies of charged states, and of those with a shallow or localised carrier.", "The remaining notes are on the crystal's structure and ground state.", "The gap in r²SCAN is typically 20 to 30% too narrow, by our tests."], "caution": "Some of these results are doubtful; see the notes after them.", "values": {"host_band_gap_eV": 5.1, "stable_charges": [1, 0], "transition_levels": [{"charges": "+1/0", "above_valence_band_eV": 3.63, "below_conduction_band_eV": 1.47}], "formation_energy_with_fermi_level_at_valence_band_top_eV": {"+1": -1.3, "0": 2.33}, "formation_energy_with_fermi_level_in_mid_gap_eV": 1.25, "growth_for_these_energies": {"favours_the_defect": "most", "chemical_potentials_from_elements_at_0_K_eV": {"Eu": -3.23, "Zn": 0.0}, "in_equilibrium_with": ["the phases into which the crystal would decompose, in its place", "solid ZnGa₂O₄ from the Materials Project", "solid GaO from our own calculations", "solid Eu₂Ga₃O₇ (structure by analogy)"]}, "unpaired_electrons": {"+1": 6, "0": 7}, "capture_of_a_carrier": {"charge_before": 0, "captures": "hole", "zero_phonon_line_eV": 3.63, "relaxation_energy_eV": 0.74, "mean_phonon_energy_meV": 80, "huang_rhys_factor": null, "classical_barrier_to_nonradiative_capture_eV": null, "emission_peak_if_radiative_eV": 2.89, "emission_width_at_300_K_eV": 0.6}}, "structure": {"cell": {"a": 5.76, "b": 5.835, "c": 8.22}, "sites": [["Zn", "4e", 0, 0.25, 0.6266], ["Ga", "4a", 0, 0, 0], ["Al", "4c", 0.25, 0.25, 0.25], ["O", "8h", 0, 0.0309, 0.2414], ["O", "8i", 0.2298, 0.25, 0.0176]], "relaxed_in": "r²SCAN", "starting_structure": "a calculated one from the Alexandria database"}, "ground_state": {"method": "r²SCAN", "program": "our DFT code", "energy_above_hull_meV_per_atom": 8, "magnetic_order": "none"}, "notes_on_the_results": {"notes": ["Aligned by the mean electrostatic potential, HSE06's valence-band top lies 0.88 eV below r²SCAN's, and its conduction-band bottom 0.29 eV above r²SCAN's, whose gap is 3.93 eV with the supercell's settings. Unless it is said below, a deep level stays put while those edges move, so its depth changes by that edge's shift.", "The formation energies and levels are from single points in our DFT code with r²SCAN, at the same k-point, on the structures that VASP relaxed: the perfect cell's and the defect's at charges of +1, 0 and −1. The elements' energies are our DFT code's too, as the chemical potentials are. The structures, the spins, the orbitals that decide which states count and the relaxation that follows a capture are VASP's. So are r²SCAN's own gap and band edges above, and the energy by which the perfect crystal traps a carrier, which therefore compares only roughly with the energies here.", "At a charge of +1, with six unpaired electrons and 98% of the atoms' spin on one Eu, it has 4 O at 2.12 Å, where Zn had 4 O at 1.96 Å. At a charge of 0, with seven unpaired electrons and 97% of the atoms' spin on one Eu, it has 4 O at 2.18 Å, where Zn had 4 O at 1.96 Å.", "These energies put the crystal 8 meV per atom above its competing phases of other formulas, which is within the functional's error, so it is taken as level with them, which narrows the chemical potentials' range or fixes them.", "At a charge of 0 the defect can capture a hole from the valence-band top, which frees 3.63 eV. The atoms then move, by 1.0 amu^½ Å in mass-weighted distance, and give 0.74 eV to phonons, so the emission peaks at 2.89 eV. Of that relaxation, 0.36 eV is the correction for the cell's size, mostly for the ions' polarisation beyond it. The motion and its forces are only those within the cell. By the forces that set off that motion, the phonons' mean energy is 80 meV. That makes the band 0.57 eV wide at half its height in the cold, and 0.60 eV at 300 K. The classical barrier to capture and the Huang–Rhys factor are too sensitive to the small forces that were left on the initial structure to be given. Any error in HSE06's gap passes into these energies. Stiff modes rule the phonons' mean energy, so a Huang–Rhys factor made from it would be a lower bound. This isn't the light of a transition within Eu's own d or f shells, which wasn't calculated. The hole is taken from its band's edge, though by this method it first traps itself in this crystal, by 0.31 eV, which would lower the zero-phonon line by as much. In our tests in GaN, this method's emission peaks were 0.15 to 0.9 eV too low.", "With the Fermi level at the valence-band top, the formation energy is 8.70 eV at a charge of −1. By these runs that charge is never stable, and in a larger cell the defect may not keep it.", "O₂ is taken as no richer than at 1000 K and 1 bar, and all else is at 0 K. With the Fermi level less than 1.30 eV above the valence-band top its energy is below zero, so it would form until it had pushed the Fermi level back."]}, "run_times": {"this_property": ["Our DFT code, r²SCAN single point (14 atoms, 4×4×4 k-mesh): 5 s on 4 vCPUs (Intel Xeon 6975P-C).", "Our DFT code, HSE06 single point with band energies (14 atoms, 48 k-points, bands at 2 k-points): 25 s on 16 vCPUs (Intel Xeon).", "Our DFT code, r²SCAN single point with band energies (14 atoms, 5×5×5 k-mesh, bands at 4 k-points): 9 s on 4 vCPUs (Intel Xeon 6975P-C).", "Our DFT code, r²SCAN DFPT Γ-point phonons, permittivity and Born charges with their ground state (14 atoms, 4×4×4 k-mesh, further k-points of its own for the field's response): 63 s on 4 vCPUs (Intel Xeon 6975P-C).", "pydefect, finite-size charge corrections, 19 runs: 2 to 3 s each on 4 vCPUs (AMD EPYC), summing to 49 s.", "Our DFT code, r²SCAN single point, 4 runs (84 atoms, 1 k-point): from 42 s to 92 s (spin-polarised) on 4 vCPUs (Intel Xeon), summing to 5.2 min.", "Its runs, timed or not, include those on the perfect crystal, and any on an element, but not those behind its hull of competing phases."]}}